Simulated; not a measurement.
{"formula": "SrPdSi2", "space_group": "Cmcm", "property": "relaxed structure and formation energy", "method": {"name": "r²SCAN", "program": "dft", "known_error": "On alloys and other crystals with few anions or none in our tests, it missed measured formation enthalpies by 0.05 eV per atom and volumes by 1.5% on average. Its competing phases and elements may have used any of our builds. Put on one zero, their energies agreed within 0.13 meV per atom in nine of ten, but about one magnetic run in fifty ended in another state."}, "notes": ["A learned potential took the relaxation's first steps, and DFT finished it. No distortion of lower symmetry was looked for, except any that an order of spins or orbitals brings, so the crystal may be unstable against one.", "The hull is built from a list of measured and predicted phases of these elements, in the same method. Most of those were relaxed by a learned potential and then loosely by DFT, which in a few left the potential's cell as it was.", "In our tests the cohesive energies of 22 transition metals missed by 0.4 eV per atom on average, and a compound carries its elements' errors in proportion.", "The states at the Fermi level are averaged over about 0.1 eV.", "A label such as Si1 counts that element's sites, in the structure's order.", "The formation energy is relative to fcc Sr (ferromagnetic in r²SCAN, unlike the real metal; the moments lower that metal by about 8 meV per Sr atom), fcc Pd (ferromagnetic in r²SCAN, unlike the real metal; the moments lower that metal by about 10 meV per Pd atom) and diamond Si.", "Our list of phases has no other structure of this formula, so none was compared."], "structure": {"cell": {"a": 4.419, "b": 17.749, "c": 4.099}, "sites": [["Sr", "4c", 0, 0.1057, 0.25], ["Pd", "4c", 0, 0.3217, 0.25], ["Si", "4c", 0, 0.4625, 0.25], ["Si", "4c", 0, 0.7519, 0.25]], "relaxed_in": "r²SCAN", "before_relaxation": {"source": "a calculated one from the Alexandria database", "space_group": "Cmcm", "cell": {"a": 4.439, "b": 17.819, "c": 4.125}, "sites": [["Sr", "4c", 0, 0.1053, 0.25], ["Pd", "4c", 0, 0.3224, 0.25], ["Si", "4c", 0, 0.4625, 0.25], ["Si", "4c", 0, 0.7518, 0.25]]}}, "values": {"formation_energy_eV_per_atom": -0.63, "energy_above_hull_meV_per_atom": 43, "cohesive_energy_eV_per_atom": 4.44, "band_gap_eV": 0.0, "states_at_fermi_level_per_eV_per_atom": 0.41, "unenhanced_sommerfeld_coefficient_mJ_per_K2_per_mol_of_atoms": 0.97, "density_g_per_cm3": 5.17, "volume_Å3_per_atom": 20.09, "magnetic_order": "none", "dimensions_of_bonding": 3, "is_polar": false, "nearest_neighbours_Å": {"Pd–Si": 2.43, "Si–Si": 2.44, "Sr–Si": 3.25}, "neighbours": {"Sr": "10 Si (6 at 3.25, 2 at 3.37 and 2 at 3.41 Å) and 4 Pd at 3.28 Å", "Pd": "5 Si (2 at 2.43, 1 at 2.50 and 2 at 2.53 Å) and 4 Sr at 3.28 Å", "Si1": "2 Si at 2.44 Å, 1 Pd at 2.50 Å and 6 Sr (4 at 3.25 and 2 at 3.37 Å)", "Si2": "4 Pd (2 at 2.43 and 2 at 2.53 Å), 4 Si at 3.01 Å and 4 Sr (2 at 3.25 and 2 at 3.41 Å)"}, "shortest_distances_of_other_pairs_Å": {"Pd–Pd": 3.94}, "lowest_mixture_of_other_formulas": [{"formula": "Sr2Pd3Si5", "space_group": "Ibam", "share_of_atoms": 0.625, "formation_energy_eV_per_atom": -0.656, "structure_is_from": "Alexandria"}, {"formula": "Sr2PdSi3", "space_group": "Fmmm", "share_of_atoms": 0.375, "formation_energy_eV_per_atom": -0.701, "structure_is_from": "Alexandria"}], "energy_above_that_mixture_meV_per_atom": 43}, "notes_on_the_results": {"notes": ["No lower state came from starting with parallel or opposed spins."]}, "run_times": {"relaxation_and_ground_state": ["The learned potential PET-MAD, first guess at the structure, which DFT may not use (8 atoms): 13 s on 4 vCPUs (Intel Xeon).", "r²SCAN single point, 9 runs (8 atoms): from 10 s (192 k-points, light settings) to 20 s (192 k-points, spin-polarised, light settings) on 4 vCPUs (AMD EPYC), summing to 2.0 min.", "r²SCAN single point, 4 runs (16 atoms, spin-polarised, light settings): from 10 s (96 k-points) to 13 s (144 k-points) on 16 vCPUs (AMD EPYC), summing to 45 s.", "r²SCAN relaxation (8 atoms, 280 k-points, 5 steps): 10 s on 16 vCPUs (AMD EPYC).", "r²SCAN single point with band energies (8 atoms, 270 k-points, bands at 238 k-points): 8 s on 16 vCPUs (AMD EPYC).", "Together these used 26 vCPU-minutes."]}}